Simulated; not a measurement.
{"material": "amorphous Si₆₁Al₂₂Y₁₇ oxide", "family": "silicate, aluminate and oxynitride glasses", "design": {"Al": 22, "Mg": 0, "Sr": 0, "La": 0, "Y": 17, "Sc": 0, "Ta": 0, "Ti": 0, "nitrogen": 0}, "nominal_atomic_percent": {"Si": 21.75, "Al": 7.84, "Y": 6.06, "O": 64.35}, "method": "A learned potential (a NEP fitted to r²SCAN) cooled 16 melts of about 401 atoms from 3844 K at 7 K/ps in LAMMPS. Anions were kept from pairing in the melts, and any percentage of N in the name is of the anions. The densities and neighbours are the potential's, at 300 K, over the 16 that stayed amorphous. The mean coordination counts the anions around a cation, which lie within 2.4 Å of Al, 2.1 Å of Si and 3 Å of Y. The neighbours are counted in the same way. The rest are means over small cells, which the potential quenched faster. r²SCAN in the DFT code relaxed the atoms without spin, in a cell whose volume the potential had set, and HSE06 was run on the result. A gap lies between a cell's highest filled and lowest empty levels at Γ, so tail and defect states count. The formation energy is from the elements' crystals and O₂ and N₂ molecules, with no correction. The quench is many orders of magnitude faster than any real melt's, and the glass has no hydrogen or pores, so a deposited film may be denser or lighter. This composition may crystallise or unmix when it is really melted.", "check_against_measurements": {"summary": "This method's density was compared with 56 measurements on bulk silicate, aluminate and oxynitride glasses, of which 23 were new after the potential's last refit. It was 4% low on average and 11% low at worst, in the only glass with Ta, and a change between two glasses was off by 3.7% (root mean square). Only one glass had Ti, and every one with nitrogen also had Mg, Sr, Sc, Y or La. The number density is the same quantity over the known mean mass, so it has the same errors. No deposited film was compared, and nor was any gap, formation energy or coordination number.", "properties": {"density": {"bar": "met", "least_change_taken_as_resolved": "8%"}, "number density": {"bar": "met", "least_change_taken_as_resolved": "8%"}}}, "density_g_per_cm3": {"mean": 2.841, "standard_error": 0.011}, "atoms_per_nm3": {"mean": 71.54, "standard_error": 0.273}, "mean_coordination": {"mean": 4.448, "standard_error": 0.008}, "formation_energy_ev_per_atom": {"mean": -3.101, "standard_error": 0.014}, "r2scan_gap_ev": {"mean": 4.792, "standard_error": 0.076}, "hse06_gap_ev": {"mean": 5.89, "standard_error": 0.083}, "each_glass_density_g_per_cm3": [2.785, 2.751, 2.824, 2.83, 2.834, 2.881, 2.826, 2.805, 2.891, 2.849, 2.898, 2.89, 2.809, 2.842, 2.821, 2.913], "neighbours": {"Al": {"O": {"number": 4.147, "distance_angstrom": 1.784}}, "Si": {"O": {"number": 4.006, "distance_angstrom": 1.63}}, "Y": {"O": {"number": 6.422, "distance_angstrom": 2.383}}}, "small_cells": {"asked": 6, "relaxed": 6, "with_hse06": 6, "whose_relaxation_ended_early": 0, "with_crystalline_order": 0}, "run_times": ["a learned potential's quench at 7 K/ps in LAMMPS, 4 melts to a run, 4 runs (401 atoms): 3,207 to 3,321 s each on 4 vCPUs (AMD EPYC).", "a learned potential's quench of 6 small cells in LAMMPS (81 atoms): 237 s on 4 vCPUs (AMD EPYC).", "r²SCAN relaxation, 6 runs (79 to 81 atoms): 31 to 69 s each on 16 vCPUs (AMD EPYC, Intel Xeon).", "r²SCAN single point, 6 runs (79 to 81 atoms): 6 to 28 s each on 16 vCPUs (AMD EPYC, Intel Xeon).", "HSE06 single point, 6 runs (79 to 81 atoms): 25 to 60 s each on 16 vCPUs (AMD EPYC, Intel Xeon)."]}